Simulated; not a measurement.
{"formula": "In3PTe3", "space_group": "Pmn2_1", "property": "orbital make-up of the electronic states", "method": {"name": "r²SCAN+rVV10, with Löwdin's projections of the states", "program": "our DFT code", "known_error": "In our tests on 61 crystals, our DFT code and VASP agreed within 0.05 eV on a centre and 1 point on a share nine times in ten, but another choice of orbitals often changes a share by 10 to 60% of itself, and typically moves a centre by 0.1 eV, or by 0.3 for an early metal's d and 0.7 for a metal's p."}, "notes": ["Our DFT code projects the states on free atoms' orbitals, made orthogonal by Löwdin's method, and our own script averages over energy, so counts and shares are approximate.", "A shell's centre is the mean energy of the middle 80% of its filled states, over all its element's atoms, and its marks are the means around their 10% and 90% points. Its count includes its share of the bonds, so a formally empty shell has one too.", "Energies are from the valence-band top, and states are counted down to −17 eV. A shell may have gaps between its marks, so its centre is a mean and needn't be a level. Weight in a distant band can pull a mark far out, and the centre too.", "The shares of the highest filled and the lowest empty state are means over any states that are degenerate with them. Those within 0.3 eV can differ, since a flatter band nearby can outweigh that state.", "The rest of the states lies in shells that aren't named, such as most elements' outer s, or in no orbital, as between the atoms.", "These states are calculated without spin–orbit coupling, which would split In 5p and Te 5p, and could mix or swap the make-up of the band edges.", "The remaining notes are on the crystal's structure and ground state.", "The ground state's two gaps alone don't show whether spin–orbit coupling has inverted the bands."], "caution": "Some of these results are doubtful; see the notes after them.", "values": {"filled_shells": {"In 5s": {"electrons_per_atom": 1.1, "centre_eV": -6.73, "lower_mark_eV": -11.8, "upper_mark_eV": -4.2}, "In 5p": {"electrons_per_atom": 1.7, "centre_eV": null, "lower_mark_eV": null, "upper_mark_eV": -2.0}, "P 3p": {"electrons_per_atom": 3.8, "centre_eV": -3.73, "lower_mark_eV": -6.5, "upper_mark_eV": -2.0}, "Te 5s": {"electrons_per_atom": 1.7, "centre_eV": -11.32, "lower_mark_eV": -12.4, "upper_mark_eV": -7.1}, "Te 5p": {"electrons_per_atom": 4.3, "centre_eV": -2.82, "lower_mark_eV": -5.6, "upper_mark_eV": -1.1}}, "shares_within_0.3_eV_of_the_valence_band_top_percent": {"Te 5p": 95, "In 5p": 2, "the rest": 2}, "shares_within_0.3_eV_of_the_conduction_band_bottom_percent": {"In 5s": 42, "Te 5p": 28, "Te 5s": 6, "In 5p": 4, "P 3p": 4, "the rest": 15}, "shares_of_the_highest_filled_state_percent": {"Te 5p": 98, "the rest": 1}, "shares_of_the_lowest_empty_state_percent": {"In 5s": 48, "Te 5p": 25, "Te 5s": 8, "In 5p": 2, "P 3p": 1, "the rest": 15}}, "structure": {"cell": {"a": 4.305, "b": 17.345, "c": 6.123}, "sites": [["In", "2a", 0, 0.0549, 0], ["In", "2a", 0, 0.57, 0.0327], ["In", "2a", 0, 0.8169, 0.0387], ["P", "2a", 0, 0.9414, 0.2652], ["Te", "2a", 0, 0.1941, 0.2392], ["Te", "2a", 0, 0.4234, 0.2325], ["Te", "2a", 0, 0.6925, 0.3129]], "relaxed_in": "r²SCAN+rVV10", "starting_structure": "a calculated one, made by putting other elements into a structure from the Materials Project or the Crystallography Open Database and relaxing it with the learned potential PET-OMat"}, "ground_state": {"method": "r²SCAN+rVV10", "program": "our DFT code", "energy_above_hull_meV_per_atom": 16, "magnetic_order": "none"}, "notes_on_the_results": {"notes": ["Part of In 5p lies far down, among the s bands, which pull its lower mark down to −11.6 eV, and can pull its centre too, which comes out at −5.05 eV, so neither is given as a value.", "At the conduction-band bottom the band is so light that few k-points lie near it, so the shares within 0.3 eV of it may be off by 10 points.", "The remaining notes are on the crystal's structure and ground state.", "In r²SCAN+rVV10, a gap as narrow as this crystal's is often half the real one, or less."]}, "run_times": {"this_property": ["Our DFT code, r²SCAN+rVV10 single point with density of states (14 atoms, 105 k-points, 468-point k-mesh for the density of states): 84 s on 16 vCPUs (AMD EPYC)."]}}